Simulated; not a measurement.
{"formula": "Y3IrPt2In3", "space_group": "P-62m", "property": "Bader charges", "method": {"name": "r²SCAN, with Bader's analysis of the density", "program": "our DFT code", "known_error": "In our tests on over 100 crystals, our DFT code's and VASP's mean charges of an element differed by 0.01 e in the median, and by about 0.3 e at most, in perchlorates, where our DFT code's match a calculation with all the electrons."}, "notes": ["A Bader charge is not an oxidation state: in a salt it's usually smaller, and in an alloy it also counts how the atoms share the space.", "Our own script averages the atoms' charges, and gives any maximum of the density on a bond between two like atoms of a non-metal or metalloid to those atoms.", "Electrons between the atoms, as in an electride, count as an atom's unless the density has a maximum there.", "The values leave out spin–orbit coupling."], "values": {"mean_charges_e": {"Y": 1.74, "Ir": -1.72, "Pt": -1.91, "In": 0.11}, "mean_basin_volumes_Å3": {"Y": 15.4, "Ir": 25.7, "Pt": 29.6, "In": 21.1}}, "structure": {"cell": {"a": 7.558, "c": 3.931}, "sites": [["Y", "3f", 0.4034, 0, 0], ["Ir", "1a", 0, 0, 0], ["Pt", "2d", "1/3", "2/3", 0.5], ["In", "3g", 0.745, 0, 0.5]], "relaxed_in": "r²SCAN", "starting_structure": "a calculated one from the Open Quantum Materials Database"}, "ground_state": {"method": "r²SCAN", "program": "our DFT code", "energy_above_hull_meV_per_atom": 0, "magnetic_order": "none"}, "run_times": {"this_property": ["Our DFT code, r²SCAN single point with Bader charges (9 atoms, 637 k-points): 33 s on 4 vCPUs (AMD EPYC)."]}}